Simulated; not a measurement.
{"formula": "Pr2HfS5", "space_group": "Pnma", "property": "elastic stiffness", "method": {"name": "r²SCAN, from the stresses under strains of about 1% with the atoms relaxed, at 0 K", "program": "our DFT code", "known_error": "In our tests of r²SCAN on semiconductors and insulators without moments, the bulk modulus was typically 6% from the measured one (167 crystals), and the shear modulus 4%, mostly too high (57)."}, "notes": ["The constants are the independent ones, in Voigt's notation, with x along a and y in the plane of a and b.", "The first three moduli are a polycrystal's, as Hill's means of Reuss's and Voigt's bounds, and they give the sound speeds and the Debye temperature. The hydrostatic bulk modulus is a single crystal's, in the limit of zero pressure. The minimum conductivity is Cahill's estimate of what vibrations alone would carry in the same solid fully disordered, at high temperature, and isn't the crystal's.", "An elastically stable crystal can still have unstable vibrations.", "With 4f held in the core, any softening from those electrons' order or their response to a strain is left out. In our tests on 19 such crystals of trivalent lanthanides, eight of them elements, the bulk modulus was typically 4% from the measured one.", "The values leave out spin–orbit coupling.", "The remaining notes are on the crystal's structure and ground state.", "Pr is calculated as trivalent, with its 4f electrons held in the core, so their moment and levels are left out. Its PAW file is pslibrary's, regenerated with an added f projector that was set by agreement with VASP.", "The gap in r²SCAN is typically 20 to 30% too narrow, by our tests.", "The ground state's values with spin–orbit coupling are our DFT code's without it, plus the changes that VASP finds in r²SCAN, since our DFT code can't add it with our PAW files that hold 4f electrons in the core."], "values": {"bulk_modulus_GPa": 83.1, "shear_modulus_GPa": 42.9, "young_modulus_GPa": 110, "poisson_ratio": 0.28, "elastically_stable": true, "elastic_constants_GPa": {"C11": 109, "C12": 75.6, "C13": 38.6, "C22": 168, "C23": 71.6, "C33": 136, "C44": 59.7, "C55": 33.9, "C66": 55.2}, "density_g_per_cm3": 5.93, "hydrostatic_bulk_modulus_GPa": 79.1, "bulk_modulus_bounds_GPa": [79.1, 87.2], "shear_modulus_bounds_GPa": [41.0, 44.9], "universal_anisotropy_index": 0.58, "bulk_over_shear_modulus": 1.94, "young_moduli_along_x_y_z_GPa": [74.3, 99.2, 105], "linear_compressibilities_along_x_y_z_per_TPa": [6.94, 0.69, 5.02], "longitudinal_sound_speed_km_per_s": 4.87, "transverse_sound_speed_km_per_s": 2.69, "mean_sound_speed_km_per_s": 3.0, "debye_temperature_K": 320, "minimum_lattice_thermal_conductivity_W_per_m_K": 0.73}, "structure": {"cell": {"a": 11.625, "b": 8.07, "c": 7.413}, "sites": [["Pr", "8d", 0.1745, 0.0004, 0.0426], ["Hf", "4c", 0.4925, 0.25, 0.0719], ["S", "4c", 0.205, 0.25, 0.3293], ["S", "4c", 0.3148, 0.25, 0.8502], ["S", "4c", 0.4947, 0.25, 0.4401], ["S", "8d", 0.0807, 0.0342, 0.6681]], "relaxed_in": "r²SCAN", "starting_structure": "a calculated one from the Materials Project"}, "ground_state": {"method": "r²SCAN", "program": "our DFT code", "energy_above_hull_meV_per_atom": 0, "magnetic_order_without_4f_moments": "none"}, "run_times": {"this_property": ["Our DFT code, r²SCAN relaxation in a fixed cell for the elastic constants, 7 runs (32 atoms, 36 k-points): from 26 s (1 step) to 1.9 min (5 steps) on 16 vCPUs, summing to 7.6 min."]}}